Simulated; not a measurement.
{"formula": "Hf4CTe5", "space_group": "C2/m", "property": "optical response and colour of a metal", "method": {"name": "r²SCAN", "program": "dft", "known_error": "In our tests on 21 metals, its reflectance near 633 nm missed the measured one by 4 percentage points in the median, but by 19 to 28 in copper, TiN and AuAl₂, and in an earlier test by 38 in VN."}, "notes": ["The spectrum is that of independent particles, without local fields or spin–orbit coupling. The free electrons' damping isn't calculated, but taken as 0.1 eV. The transitions between bands are smeared by 0.1 eV, and their lifetimes, which would smooth peaks and dips, are left out.", "A reflectance is a flat surface's at normal incidence, and the colour is that of its mirror reflection in daylight. They and ε are means over polarisations. The film is free-standing and has that mean ε, and the sunlight is AM1.5G. The sphere is far smaller than the wavelength, and a value for a range is a mean over photon energy. The dip is the lowest clear local minimum from 390 to 750 nm, and its place is only rough.", "The lowest plasmon is taken as the first energy at which ε₁ rises through zero with an ε₂ under 2, or under 5 if that zero is sharp. The strongest peak of energy loss can lie far higher. Over 8 eV ε₁ often grazes zero, so the plasmon can be many eV wide, and another zero could have counted. Its energy hasn't been tested against measurement."], "values": {"unscreened_plasma_energy_of_free_electrons_eV": 2.6, "least_unscreened_plasma_energy_over_polarisations_eV": 1.43, "polarisation_of_plasmon_and_onset": "in the direction in which the crystal conducts best", "lowest_plasmon_eV": 18.26, "interband_onset_eV": null, "reflectance_percent": {"450 nm": 34, "550 nm": 37, "633 nm": 35, "650 nm": 35}, "permittivity_at_633_nm": {"ε1": 9.0, "ε2": 7.8}, "dip_in_reflectance": {"wavelength_nm": 390, "reflectance_percent": 33}, "interband_ε2": {"0.5 eV": 20, "0.75 eV": 18, "1 eV": 13, "1.25 eV": 8.9, "1.5 eV": 7.5, "2 eV": 8.1, "3 eV": 9.0, "5 eV": 9.8}, "colour_CIELAB": {"L*": 67, "a*": -2, "b*": 2, "C*": 3}, "sunlight_absorbed_by_an_opaque_piece_percent": 59, "daylight_through_a_10_nm_film_percent": 41, "width_of_hyperbolic_range_eV": 0.0, "absorption_of_a_small_sphere_in_water_um2_per_um3": {"400 to 700 nm": 13, "700 to 1350 nm": 7.3}, "mean_interband_ε2_from_800_to_2500_nm": 13}, "structure": {"cell": {"a": 17.436, "b": 3.718, "c": 7.866, "beta": 102.23}, "sites": [["Hf", "4i", 0.133, 0, 0.0654], ["Hf", "4i", 0.4987, 0, 0.2012], ["C", "2a", 0, 0, 0], ["Te", "2c", 0, 0, 0.5], ["Te", "4i", 0.3303, 0, 0.1804], ["Te", "4i", 0.336, 0, 0.6584]], "relaxed_in": "r²SCAN", "starting_structure": "a calculated one from the Alexandria database"}, "ground_state": {"method": "r²SCAN", "program": "dft", "energy_above_hull_meV_per_atom": 101, "magnetic_order": "none"}, "notes_on_the_results": {"notes": ["The free electrons' plasma energy is 2.60 eV (3.7 along b, 2.2 at 13° from c and 1.4 at 25° from a). The plasmon is given for light polarised in the direction in which the crystal conducts best. That polarisation's ε₁ first rises through zero at 1.76 eV, but with an ε₂ of 6.8 that is too damped to count as a plasmon. The lowest zero that is sharp, or has little loss, is the plasmon at 18.26 eV.", "Up to 8 eV, the mean ε₂ of the transitions between bands has a local peak of 11 at 4.5 eV. For light polarised in the direction in which the crystal conducts best, the ε₂ of the transitions between bands is already over 1 at 0.3 eV, the lowest energy that is looked at, so no onset is given. A clear window, in which it stays under 1 just above the plasmon, is looked for only where the plasmon lies under 5 eV.", "At 633 nm, depending on the polarisation, the reflectance runs from 32 to 39%, a contrast of 7 points.", "The absorption of a small sphere of it in water has no strong, clear peak between 0.5 and 5 eV, but rises to 43 μm² per μm³ by 5 eV. The sphere's plasmon needs ε₁ near −3.5 and a small ε₂.", "From 0.32 eV to 1.75 eV, ε₁ is negative for one polarisation and positive for another, and that is the widest of several such stretches. But to count as hyperbolic it has to be larger in size than ε₂ in both, and no such range is 0.05 eV wide. Within that stretch it comes nearest at 0.58 eV, where ε is −34 + 39i along b and 11 + 12i at 44° from c."]}, "run_times": {"this_property": ["r²SCAN single point with independent-particle optics (10 atoms, 288 k-points, 144-point k-mesh for the optics, 185 bands, k·p interpolation between the k-points): 40 s on 16 vCPUs (AMD EPYC)."]}}